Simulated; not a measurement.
{"material": "amorphous Ta₀.₈Nd₀.₂O₂.₃ on 4H-SiC", "family": "amorphous insulators on GaN and silicon carbide", "design": {"channel": "4H-SiC", "host": "Ta", "guest": "Nd", "share": 0.2, "nitrogen": 0}, "what": "one periodic stack of amorphous Ta₀.₈Nd₀.₂O₂.₃ and 4H-SiC(0001), with two interfaces", "formula": "Nd6Ta24C120H24O81Si120", "method": "Quenched from the melt with the learned potential PET-MAD, and partly relaxed in r²SCAN (our DFT code) with the channel's inner planes held. The barriers use this stack's line-up, HSE06 edges for the channel, and dielectric-dependent PBE0 edges for the vibrating glass. The channel is two mirrored halves, whose backs are capped with hydrogen and face each other across a gap.", "check_against_measurements": {"summary": "Barriers for holes were compared with 18 photoemission values from three groups, mostly of simple oxides on GaN. A change of insulator within one group's values was 0.63 eV off, against 1.03 eV for predicting no change, but among the metal oxides alone it was hardly better than predicting no change. Barriers for electrons failed the same check (1.6 eV off, no better than no change), and oxynitrides, the interface's own dipole and the other properties are unchecked.", "properties": {"barrier for holes": {"bar": "missed, with an error in a change of 0.63 eV, where 0.5 was allowed and predicting no change gives 1.03", "least_change_taken_as_resolved": "0.65 eV"}}, "failed": {"barrier for electrons": "an error in a change of 1.63 eV, against a bar of 0.50 and 1.60 for predicting no change"}}, "known_limit": "Against 12 measured cases on GaN and SiC, ten of this method's conduction edges were within about 0.8 eV, as often high as low. MgO's was about 3 eV too low, and that of an oxide of Al and Ti 1.5 eV too high. So a change in the barrier for electrons between insulators was no better than predicting none. Where our DFT code holds a lanthanide's 4f shell in the core, it uses pslibrary's PAW files with an added f projector. That projector was set by agreement with VASP, so a repeat in VASP isn't wholly independent.", "caveats": ["The learned potential treated Nd as La. DFT has Nd with its 4f shell in the core, so the edges leave out any 4f levels.", "By our own rule, a cell is partly crystallised if its cations' strongest Bragg peak is over half a perfect crystal's. Glassy ones have 0.15 to 0.4 of it, and some lie between.", "The hybrid's gaps of these glasses can miss those of real films by about 2 eV either way. Silica's is 9.9 eV against a measured 8.9 (Afanas'ev and Stesmans, 2000), and MgO's barriers on GaN are 2.3 eV for holes and 0.1 for electrons, against a measured 1.2 and 2.8 (Supardan and colleagues, 2019)."], "quench_ps": 13.8, "partly_crystallised": false, "strongest_bragg_peak_of_the_cations": 0.202, "barriers_ev": {"electrons": 0.227, "holes": 2.27}, "r2scan_gap_at_one_k_point_ev": 1.908, "largest_force_left_ev_angstrom": 0.101, "structure_from_learned_potential": {"lattice_angstrom": [[9.228, 5.328, 0.0], [-9.228, 5.328, 0.0], [0.0, 0.0, 45.889]], "sites_fractional": [["Si", 0.9993, 0.507, 0.5966], ["Si", 0.1631, 0.8358, 0.5956], ["Si", 0.0008, 0.0026, 0.5982], ["Si", 0.1653, 0.3375, 0.5991], ["Si", 0.3341, 0.6756, 0.5971], ["Si", 0.3336, 0.1715, 0.597], ["Si", 0.5009, 0.5026, 0.5969], ["Si", 0.6659, 0.8365, 0.5982], ["Si", 0.5044, 0.0071, 0.5979], ["Si", 0.6661, 0.3372, 0.5955], ["Si", 0.8315, 0.6692, 0.5959], ["Si", 0.8326, 0.171, 0.5967], ["C", 0.1663, 0.6701, 0.5828], ["C", 0.3341, 0.0038, 0.5845], ["C", 0.167, 0.1716, 0.5844], ["C", 0.3332, 0.5049, 0.585], ["C", 0.501, 0.8393, 0.5838], ["C", 0.4993, 0.336, 0.5828], ["C", 0.6654, 0.6697, 0.5833], ["C", 0.8339, 0.0037, 0.5844], ["C", 0.6671, 0.1712, 0.5827], ["C", 0.8325, 0.5025, 0.5826], ["C", 0.9978, 0.8359, 0.5828], ["C", 0.0006, 0.3386, 0.5844], ["Si", 0.1666, 0.667, 0.542], ["Si", 0.3337, 0.0008, 0.5426], ["Si", 0.1666, 0.1678, 0.5429], ["Si", 0.3331, 0.5008, 0.5429], ["Si", 0.5002, 0.8345, 0.5426], ["Si", 0.4997, 0.3337, 0.542], ["Si", 0.6663, 0.6672, 0.5423], ["Si", 0.8334, 0.0004, 0.5429], ["Si", 0.6666, 0.1671, 0.542], ["Si", 0.8333, 0.5002, 0.5418], ["Si", 0.9994, 0.8339, 0.5421], ["Si", 0.0003, 0.3341, 0.5427], ["C", 0.1667, 0.5, 0.5287], ["C", 0.3333, 0.8333, 0.5287], ["C", 0.1667, 1.0, 0.5287], ["C", 0.3333, 0.3333, 0.5287], ["C", 0.5, 0.6667, 0.5287], ["C", 0.5, 0.1667, 0.5287], ["C", 0.6667, 0.5, 0.5287], ["C", 0.8333, 0.8333, 0.5287], ["C", 0.6667, 1.0, 0.5287], ["C", 0.8333, 0.3333, 0.5287], ["C", 0.0, 0.6667, 0.5287], ["C", 0.0, 0.1667, 0.5287], ["Si", 0.1667, 0.5, 0.4875], ["Si", 0.3333, 0.8333, 0.4875], ["Si", 0.1667, 1.0, 0.4875], ["Si", 0.3333, 0.3333, 0.4875], ["Si", 0.5, 0.6667, 0.4875], ["Si", 0.5, 0.1667, 0.4875], ["Si", 0.6667, 0.5, 0.4875], ["Si", 0.8333, 0.8333, 0.4875], ["Si", 0.6667, 1.0, 0.4875], ["Si", 0.8333, 0.3333, 0.4875], ["Si", 0.0, 0.6667, 0.4875], ["Si", 0.0, 0.1667, 0.4875], ["C", 0.1667, 0.6667, 0.4737], ["C", 0.3333, 0.0, 0.4737], ["C", 0.1667, 0.1667, 0.4737], ["C", 0.3333, 0.5, 0.4737], ["C", 0.5, 0.8333, 0.4737], ["C", 0.5, 0.3333, 0.4737], ["C", 0.6667, 0.6667, 0.4737], ["C", 0.8333, 0.0, 0.4737], ["C", 0.6667, 0.1667, 0.4737], ["C", 0.8333, 0.5, 0.4737], ["C", 0.0, 0.8333, 0.4737], ["C", 0.0, 0.3333, 0.4737], ["Si", 0.1667, 0.6667, 0.4326], ["Si", 0.3333, 0.0, 0.4326], ["Si", 0.1667, 0.1667, 0.4326], ["Si", 0.3333, 0.5, 0.4326], ["Si", 0.5, 0.8333, 0.4326], ["Si", 0.5, 0.3333, 0.4326], ["Si", 0.6667, 0.6667, 0.4326], ["Si", 0.8333, 0.0, 0.4326], ["Si", 0.6667, 0.1667, 0.4326], ["Si", 0.8333, 0.5, 0.4326], ["Si", 0.0, 0.8333, 0.4326], ["Si", 0.0, 0.3333, 0.4326], ["C", 1.0, 0.5, 0.419], ["C", 0.1667, 0.8333, 0.419], ["C", 0.0, 0.0, 0.419], ["C", 0.1667, 0.3333, 0.419], ["C", 0.3333, 0.6667, 0.419], ["C", 0.3333, 0.1667, 0.419], ["C", 0.5, 0.5, 0.419], ["C", 0.6667, 0.8333, 0.419], ["C", 0.5, 1.0, 0.419], ["C", 0.6667, 0.3333, 0.419], ["C", 0.8333, 0.6667, 0.419], ["C", 0.8333, 0.1667, 0.419], ["Si", 1.0, 0.5, 0.3777], ["Si", 0.1667, 0.8333, 0.3777], ["Si", 0.0, 0.0, 0.3777], ["Si", 0.1667, 0.3333, 0.3777], ["Si", 0.3333, 0.6667, 0.3777], ["Si", 0.3333, 0.1667, 0.3777], ["Si", 0.5, 0.5, 0.3777], ["Si", 0.6667, 0.8333, 0.3777], ["Si", 0.5, 1.0, 0.3777], ["Si", 0.6667, 0.3333, 0.3777], ["Si", 0.8333, 0.6667, 0.3777], ["Si", 0.8333, 0.1667, 0.3777], ["C", 0.1667, 0.6667, 0.364], ["C", 0.3333, 0.0, 0.364], ["C", 0.1667, 0.1667, 0.364], ["C", 0.3333, 0.5, 0.364], ["C", 0.5, 0.8333, 0.364], ["C", 0.5, 0.3333, 0.364], ["C", 0.6667, 0.6667, 0.364], ["C", 0.8333, 0.0, 0.364], ["C", 0.6667, 0.1667, 0.364], ["C", 0.8333, 0.5, 0.364], ["C", 0.0, 0.8333, 0.364], ["C", 0.0, 0.3333, 0.364], ["H", 0.1667, 0.6667, 0.3407], ["H", 0.3333, 0.0, 0.3407], ["H", 0.1667, 0.1667, 0.3407], ["H", 0.3333, 0.5, 0.3407], ["H", 0.5, 0.8333, 0.3407], ["H", 0.5, 0.3333, 0.3407], ["H", 0.6667, 0.6667, 0.3407], ["H", 0.8333, 0.0, 0.3407], ["H", 0.6667, 0.1667, 0.3407], ["H", 0.8333, 0.5, 0.3407], ["H", 0.0, 0.8333, 0.3407], ["H", 0.0, 0.3333, 0.3407], ["Si", 0.0004, 0.5021, 0.001], ["Si", 0.1671, 0.8401, 0.9984], ["Si", 0.9997, 0.0015, 0.9999], ["Si", 0.1646, 0.3373, 0.0013], ["Si", 0.336, 0.6758, 0.999], ["Si", 0.3317, 0.1722, 0.9979], ["Si", 0.4947, 0.4989, 0.998], ["Si", 0.6634, 0.8304, 0.9999], ["Si", 0.5064, 0.0046, 0.0014], ["Si", 0.6682, 0.3314, 0.9986], ["Si", 0.8321, 0.6664, 0.9983], ["Si", 0.8326, 0.1696, 0.0012], ["C", 0.1677, 0.6724, 0.0126], ["C", 0.3354, 0.0054, 0.012], ["C", 0.1665, 0.1695, 0.0137], ["C", 0.3331, 0.5056, 0.0132], ["C", 0.5009, 0.836, 0.0146], ["C", 0.5005, 0.3347, 0.0117], ["C", 0.6639, 0.6642, 0.0126], ["C", 0.8318, 0.9996, 0.0129], ["C", 0.6676, 0.1699, 0.0151], ["C", 0.8321, 0.4999, 0.013], ["C", 0.9994, 0.8342, 0.0132], ["C", 0.9994, 0.3356, 0.0147], ["Si", 0.1671, 0.6682, 0.0544], ["Si", 0.3334, 0.0013, 0.0542], ["Si", 0.1669, 0.167, 0.0547], ["Si", 0.3339, 0.5016, 0.0545], ["Si", 0.5001, 0.8334, 0.0551], ["Si", 0.5002, 0.3335, 0.0539], ["Si", 0.6659, 0.6658, 0.0542], ["Si", 0.8329, 0.9995, 0.0545], ["Si", 0.6668, 0.1675, 0.0554], ["Si", 0.8326, 0.4998, 0.0544], ["Si", 0.9999, 0.8332, 0.0544], ["Si", 0.9999, 0.3337, 0.0554], ["C", 0.1667, 0.5, 0.0685], ["C", 0.3333, 0.8333, 0.0685], ["C", 0.1667, 1.0, 0.0685], ["C", 0.3333, 0.3333, 0.0685], ["C", 0.5, 0.6667, 0.0685], ["C", 0.5, 0.1667, 0.0685], ["C", 0.6667, 0.5, 0.0685], ["C", 0.8333, 0.8333, 0.0685], ["C", 0.6667, 1.0, 0.0685], ["C", 0.8333, 0.3333, 0.0685], ["C", 0.0, 0.6667, 0.0685], ["C", 0.0, 0.1667, 0.0685], ["Si", 0.1667, 0.5, 0.1097], ["Si", 0.3333, 0.8333, 0.1097], ["Si", 0.1667, 1.0, 0.1097], ["Si", 0.3333, 0.3333, 0.1097], ["Si", 0.5, 0.6667, 0.1097], ["Si", 0.5, 0.1667, 0.1097], ["Si", 0.6667, 0.5, 0.1097], ["Si", 0.8333, 0.8333, 0.1097], ["Si", 0.6667, 1.0, 0.1097], ["Si", 0.8333, 0.3333, 0.1097], ["Si", 0.0, 0.6667, 0.1097], ["Si", 0.0, 0.1667, 0.1097], ["C", 0.1667, 0.6667, 0.1235], ["C", 0.3333, 0.0, 0.1235], ["C", 0.1667, 0.1667, 0.1235], ["C", 0.3333, 0.5, 0.1235], ["C", 0.5, 0.8333, 0.1235], ["C", 0.5, 0.3333, 0.1235], ["C", 0.6667, 0.6667, 0.1235], ["C", 0.8333, 0.0, 0.1235], ["C", 0.6667, 0.1667, 0.1235], ["C", 0.8333, 0.5, 0.1235], ["C", 0.0, 0.8333, 0.1235], ["C", 0.0, 0.3333, 0.1235], ["Si", 0.1667, 0.6667, 0.1646], ["Si", 0.3333, 0.0, 0.1646], ["Si", 0.1667, 0.1667, 0.1646], ["Si", 0.3333, 0.5, 0.1646], ["Si", 0.5, 0.8333, 0.1646], ["Si", 0.5, 0.3333, 0.1646], ["Si", 0.6667, 0.6667, 0.1646], ["Si", 0.8333, 0.0, 0.1646], ["Si", 0.6667, 0.1667, 0.1646], ["Si", 0.8333, 0.5, 0.1646], ["Si", 0.0, 0.8333, 0.1646], ["Si", 0.0, 0.3333, 0.1646], ["C", 1.0, 0.5, 0.1782], ["C", 0.1667, 0.8333, 0.1782], ["C", 0.0, 0.0, 0.1782], ["C", 0.1667, 0.3333, 0.1782], ["C", 0.3333, 0.6667, 0.1782], ["C", 0.3333, 0.1667, 0.1782], ["C", 0.5, 0.5, 0.1782], ["C", 0.6667, 0.8333, 0.1782], ["C", 0.5, 1.0, 0.1782], ["C", 0.6667, 0.3333, 0.1782], ["C", 0.8333, 0.6667, 0.1782], ["C", 0.8333, 0.1667, 0.1782], ["Si", 1.0, 0.5, 0.2195], ["Si", 0.1667, 0.8333, 0.2195], ["Si", 0.0, 0.0, 0.2195], ["Si", 0.1667, 0.3333, 0.2195], ["Si", 0.3333, 0.6667, 0.2195], ["Si", 0.3333, 0.1667, 0.2195], ["Si", 0.5, 0.5, 0.2195], ["Si", 0.6667, 0.8333, 0.2195], ["Si", 0.5, 1.0, 0.2195], ["Si", 0.6667, 0.3333, 0.2195], ["Si", 0.8333, 0.6667, 0.2195], ["Si", 0.8333, 0.1667, 0.2195], ["C", 0.1667, 0.6667, 0.2332], ["C", 0.3333, 0.0, 0.2332], ["C", 0.1667, 0.1667, 0.2332], ["C", 0.3333, 0.5, 0.2332], ["C", 0.5, 0.8333, 0.2332], ["C", 0.5, 0.3333, 0.2332], ["C", 0.6667, 0.6667, 0.2332], ["C", 0.8333, 0.0, 0.2332], ["C", 0.6667, 0.1667, 0.2332], ["C", 0.8333, 0.5, 0.2332], ["C", 0.0, 0.8333, 0.2332], ["C", 0.0, 0.3333, 0.2332], ["H", 0.1667, 0.6667, 0.2565], ["H", 0.3333, 0.0, 0.2565], ["H", 0.1667, 0.1667, 0.2565], ["H", 0.3333, 0.5, 0.2565], ["H", 0.5, 0.8333, 0.2565], ["H", 0.5, 0.3333, 0.2565], ["H", 0.6667, 0.6667, 0.2565], ["H", 0.8333, 0.0, 0.2565], ["H", 0.6667, 0.1667, 0.2565], ["H", 0.8333, 0.5, 0.2565], ["H", 0.0, 0.8333, 0.2565], ["H", 0.0, 0.3333, 0.2565], ["O", 0.2892, 0.0538, 0.9038], ["Ta", 0.1479, 0.381, 0.841], ["O", 0.9974, 0.5309, 0.6325], ["O", 0.6289, 0.2702, 0.906], ["O", 0.1777, 0.2399, 0.7634], ["O", 0.3091, 0.5354, 0.8583], ["O", 0.6709, 0.3087, 0.9628], ["O", 0.6584, 0.4986, 0.6771], ["O", 0.1286, 0.3589, 0.7179], ["O", 0.0264, 0.9457, 0.7831], ["O", 0.7698, 0.1078, 0.8621], ["Ta", 0.3359, 0.1938, 0.8223], ["O", 0.287, 0.3325, 0.8201], ["O", 0.4665, 0.9983, 0.855], ["O", 0.3498, 0.1888, 0.6332], ["Ta", 0.8603, 0.0346, 0.712], ["O", 0.1553, 0.8271, 0.6311], ["O", 0.7308, 0.9454, 0.8031], ["O", 0.655, 0.8257, 0.633], ["Ta", 0.6982, 0.0424, 0.7708], ["O", 0.8285, 0.1811, 0.9664], ["O", 0.1586, 0.3395, 0.6348], ["O", 0.8218, 0.3531, 0.676], ["Ta", 0.0465, 0.4582, 0.9282], ["O", 0.5266, 0.1959, 0.6786], ["O", 0.6999, 0.0544, 0.6907], ["Nd", 0.5709, 0.6991, 0.6739], ["Ta", 0.157, 0.3513, 0.6781], ["O", 0.5655, 0.5655, 0.842], ["O", 0.1631, 0.3457, 0.9657], ["Ta", 0.4809, 0.3316, 0.6606], ["O", 0.4523, 0.7259, 0.9057], ["Ta", 0.9113, 0.5285, 0.8362], ["Ta", 0.7857, 0.3813, 0.7625], ["O", 0.9707, 0.4375, 0.7518], ["Ta", 0.6929, 0.1711, 0.9363], ["O", 0.1724, 0.8666, 0.9625], ["O", 0.1726, 0.5358, 0.6769], ["O", 0.4615, 0.476, 0.9626], ["Ta", 0.478, 0.7091, 0.7456], ["O", 0.3533, 0.7081, 0.9634], ["Ta", 0.497, 0.607, 0.8802], ["O", 0.0254, 0.5907, 0.9085], ["Ta", 0.1205, 0.3768, 0.7604], ["O", 0.8843, 0.1529, 0.7491], ["O", 0.4408, 0.7701, 0.7098], ["Ta", 0.1401, 0.9911, 0.9365], ["O", 0.444, 0.4408, 0.9035], ["O", 0.7152, 0.9994, 0.9241], ["O", 0.5305, 0.0314, 0.6333], ["Nd", 0.422, 0.9939, 0.7209], ["O", 0.5773, 0.6846, 0.7827], ["O", 0.0132, 0.9974, 0.6329], ["O", 0.1495, 0.1731, 0.9199], ["O", 0.07, 0.2158, 0.8616], ["Ta", 0.6289, 0.0046, 0.8373], ["Nd", 0.8082, 0.7401, 0.75], ["O", 0.8179, 0.6988, 0.8019], ["O", 0.7495, 0.504, 0.7423], ["Ta", 0.1915, 0.0663, 0.7517], ["O", 0.708, 0.8973, 0.7416], ["O", 0.6901, 0.7178, 0.8926], ["O", 0.5338, 0.01, 0.9658], ["O", 0.9949, 0.6765, 0.6794], ["O", 0.8205, 0.1791, 0.6323], ["O", 0.0043, 0.9889, 0.7281], ["Ta", 0.5174, 0.8443, 0.9383], ["O", 0.6646, 0.3416, 0.6321], ["O", 0.3259, 0.6945, 0.6328], ["O", 0.2923, 0.5601, 0.7584], ["Ta", 0.2982, 0.3523, 0.9361], ["O", 0.5023, 0.4879, 0.6326], ["O", 0.1753, 0.0255, 0.836], ["O", 0.2137, 0.9039, 0.7489], ["O", 0.6571, 0.1296, 0.804], ["Nd", 0.9003, 0.0248, 0.8924], ["O", 0.8101, 0.86, 0.6916], ["O", 0.5698, 0.8043, 0.8462], ["O", 0.6395, 0.8123, 0.9643], ["Nd", 0.8019, 0.6036, 0.9163], ["O", 0.3452, 0.3688, 0.6803], ["Ta", 0.666, 0.7299, 0.8197], ["O", 0.2834, 0.1243, 0.7154], ["O", 0.2726, 0.8656, 0.6814], ["O", 0.5699, 0.6257, 0.7256], ["O", 0.0764, 0.3747, 0.801], ["O", 0.0062, 0.4405, 0.852], ["Ta", 0.8359, 0.5261, 0.6604], ["O", 0.4677, 0.2401, 0.8529], ["O", 0.0004, 0.1518, 0.6818], ["O", 0.8614, 0.8739, 0.843], ["Ta", 0.466, 0.1191, 0.8869], ["O", 0.216, 0.4572, 0.9166], ["O", 0.9928, 0.8708, 0.9115], ["Ta", 0.6821, 0.164, 0.6605], ["O", 0.3131, 0.1803, 0.9616], ["O", 0.6569, 0.1895, 0.749], ["Nd", 0.0826, 0.9524, 0.6746], ["O", 0.3542, 0.1487, 0.7836], ["O", 0.829, 0.6608, 0.9635], ["Ta", 0.1847, 0.7026, 0.6588], ["O", 0.0551, 0.722, 0.8269], ["O", 0.7987, 0.4284, 0.8026], ["O", 0.8825, 0.2873, 0.9159], ["O", 0.5, 0.0028, 0.9151], ["O", 0.4997, 0.899, 0.7631], ["O", 0.0099, 0.002, 0.9644], ["Ta", 0.0015, 0.8665, 0.8199], ["O", 0.8262, 0.6532, 0.6314], ["O", 0.0079, 0.5026, 0.9654], ["O", 0.8021, 0.5399, 0.8638]]}, "structure_after_r2scan": {"lattice_angstrom": [[9.228, 5.328, 0.0], [-9.228, 5.328, 0.0], [0.0, 0.0, 45.889]], "sites_fractional": [["Si", 0.9989, 0.5011, 0.5963], ["Si", 0.1629, 0.8302, 0.5964], ["Si", 0.0011, 0.997, 0.5986], ["Si", 0.1648, 0.3313, 0.5991], ["Si", 0.3341, 0.6697, 0.5968], ["Si", 0.3325, 0.1657, 0.597], ["Si", 0.5003, 0.4971, 0.5977], ["Si", 0.6648, 0.8305, 0.5988], ["Si", 0.504, 0.0015, 0.598], ["Si", 0.6649, 0.3316, 0.5956], ["Si", 0.8312, 0.6641, 0.5963], ["Si", 0.8329, 0.1655, 0.5968], ["C", 0.1662, 0.6656, 0.5829], ["C", 0.3334, 0.9986, 0.5847], ["C", 0.1666, 0.1667, 0.5843], ["C", 0.333, 0.4997, 0.5853], ["C", 0.5006, 0.8345, 0.5838], ["C", 0.4987, 0.3314, 0.5831], ["C", 0.6649, 0.6646, 0.5838], ["C", 0.8335, 0.9984, 0.5847], ["C", 0.6671, 0.1667, 0.583], ["C", 0.8318, 0.4978, 0.5828], ["C", 0.9979, 0.8307, 0.5831], ["C", 0.0004, 0.3336, 0.5844], ["Si", 0.1665, 0.6664, 0.542], ["Si", 0.3334, 0.9997, 0.5427], ["Si", 0.1665, 0.1668, 0.5429], ["Si", 0.3332, 0.4997, 0.543], ["Si", 0.5003, 0.8338, 0.5426], ["Si", 0.4996, 0.3331, 0.5421], ["Si", 0.6662, 0.6664, 0.5426], ["Si", 0.8333, 0.9993, 0.5431], ["Si", 0.6666, 0.1663, 0.5421], ["Si", 0.833, 0.4995, 0.5419], ["Si", 0.9993, 0.8328, 0.5423], ["Si", 0.0003, 0.3333, 0.5427], ["C", 0.1667, 0.5, 0.5287], ["C", 0.3333, 0.8333, 0.5287], ["C", 0.1667, 1.0, 0.5287], ["C", 0.3333, 0.3333, 0.5287], ["C", 0.5, 0.6667, 0.5287], ["C", 0.5, 0.1667, 0.5287], ["C", 0.6667, 0.5, 0.5287], ["C", 0.8333, 0.8333, 0.5287], ["C", 0.6667, 1.0, 0.5287], ["C", 0.8333, 0.3333, 0.5287], ["C", 0.0, 0.6667, 0.5287], ["C", 0.0, 0.1667, 0.5287], ["Si", 0.1667, 0.5, 0.4875], ["Si", 0.3333, 0.8333, 0.4875], ["Si", 0.1667, 1.0, 0.4875], ["Si", 0.3333, 0.3333, 0.4875], ["Si", 0.5, 0.6667, 0.4875], ["Si", 0.5, 0.1667, 0.4875], ["Si", 0.6667, 0.5, 0.4875], ["Si", 0.8333, 0.8333, 0.4875], ["Si", 0.6667, 1.0, 0.4875], ["Si", 0.8333, 0.3333, 0.4875], ["Si", 0.0, 0.6667, 0.4875], ["Si", 0.0, 0.1667, 0.4875], ["C", 0.1667, 0.6667, 0.4737], ["C", 0.3333, 0.0, 0.4737], ["C", 0.1667, 0.1667, 0.4737], ["C", 0.3333, 0.5, 0.4737], ["C", 0.5, 0.8333, 0.4737], ["C", 0.5, 0.3333, 0.4737], ["C", 0.6667, 0.6667, 0.4737], ["C", 0.8333, 0.0, 0.4737], ["C", 0.6667, 0.1667, 0.4737], ["C", 0.8333, 0.5, 0.4737], ["C", 0.0, 0.8333, 0.4737], ["C", 0.0, 0.3333, 0.4737], ["Si", 0.1667, 0.6667, 0.4326], ["Si", 0.3333, 0.0, 0.4326], ["Si", 0.1667, 0.1667, 0.4326], ["Si", 0.3333, 0.5, 0.4326], ["Si", 0.5, 0.8333, 0.4326], ["Si", 0.5, 0.3333, 0.4326], ["Si", 0.6667, 0.6667, 0.4326], ["Si", 0.8333, 0.0, 0.4326], ["Si", 0.6667, 0.1667, 0.4326], ["Si", 0.8333, 0.5, 0.4326], ["Si", 0.0, 0.8333, 0.4326], ["Si", 0.0, 0.3333, 0.4326], ["C", 1.0, 0.5, 0.419], ["C", 0.1667, 0.8333, 0.419], ["C", 0.0, 0.0, 0.419], ["C", 0.1667, 0.3333, 0.419], ["C", 0.3333, 0.6667, 0.419], ["C", 0.3333, 0.1667, 0.419], ["C", 0.5, 0.5, 0.419], ["C", 0.6667, 0.8333, 0.419], ["C", 0.5, 1.0, 0.419], ["C", 0.6667, 0.3333, 0.419], ["C", 0.8333, 0.6667, 0.419], ["C", 0.8333, 0.1667, 0.419], ["Si", 1.0, 0.5, 0.3777], ["Si", 0.1667, 0.8333, 0.3777], ["Si", 0.0, 0.0, 0.3777], ["Si", 0.1667, 0.3333, 0.3777], ["Si", 0.3333, 0.6667, 0.3777], ["Si", 0.3333, 0.1667, 0.3777], ["Si", 0.5, 0.5, 0.3777], ["Si", 0.6667, 0.8333, 0.3777], ["Si", 0.5, 1.0, 0.3777], ["Si", 0.6667, 0.3333, 0.3777], ["Si", 0.8333, 0.6667, 0.3777], ["Si", 0.8333, 0.1667, 0.3777], ["C", 0.1667, 0.6667, 0.364], ["C", 0.3333, 0.0, 0.364], ["C", 0.1667, 0.1667, 0.364], ["C", 0.3333, 0.5, 0.364], ["C", 0.5, 0.8333, 0.364], ["C", 0.5, 0.3333, 0.364], ["C", 0.6667, 0.6667, 0.364], ["C", 0.8333, 0.0, 0.364], ["C", 0.6667, 0.1667, 0.364], ["C", 0.8333, 0.5, 0.364], ["C", 0.0, 0.8333, 0.364], ["C", 0.0, 0.3333, 0.364], ["H", 0.1667, 0.6667, 0.3407], ["H", 0.3333, 0.0, 0.3407], ["H", 0.1667, 0.1667, 0.3407], ["H", 0.3333, 0.5, 0.3407], ["H", 0.5, 0.8333, 0.3407], ["H", 0.5, 0.3333, 0.3407], ["H", 0.6667, 0.6667, 0.3407], ["H", 0.8333, 0.0, 0.3407], ["H", 0.6667, 0.1667, 0.3407], ["H", 0.8333, 0.5, 0.3407], ["H", 0.0, 0.8333, 0.3407], ["H", 0.0, 0.3333, 0.3407], ["Si", 0.0005, 0.5005, 0.0012], ["Si", 0.167, 0.838, 0.9988], ["Si", 0.9998, 0.9996, 0.0002], ["Si", 0.1646, 0.3358, 0.0014], ["Si", 0.3363, 0.6738, 0.9993], ["Si", 0.3319, 0.1703, 0.9985], ["Si", 0.4946, 0.4972, 0.9986], ["Si", 0.6644, 0.8293, 0.0002], ["Si", 0.5067, 0.0027, 0.0013], ["Si", 0.6682, 0.3291, 0.9987], ["Si", 0.8315, 0.6639, 0.9986], ["Si", 0.8335, 0.1682, 0.0016], ["C", 0.1679, 0.6709, 0.0126], ["C", 0.3361, 0.0037, 0.012], ["C", 0.1665, 0.1682, 0.0137], ["C", 0.333, 0.5041, 0.0133], ["C", 0.5013, 0.8346, 0.0145], ["C", 0.501, 0.3333, 0.0119], ["C", 0.6641, 0.663, 0.0128], ["C", 0.8324, 0.9984, 0.013], ["C", 0.6677, 0.1677, 0.0151], ["C", 0.8323, 0.498, 0.0131], ["C", 0.9991, 0.8324, 0.0133], ["C", 0.9998, 0.3344, 0.0148], ["Si", 0.167, 0.6678, 0.0544], ["Si", 0.3338, 0.001, 0.0542], ["Si", 0.1668, 0.1668, 0.0548], ["Si", 0.3337, 0.5014, 0.0546], ["Si", 0.5002, 0.8332, 0.0551], ["Si", 0.5003, 0.3332, 0.054], ["Si", 0.6658, 0.6655, 0.0543], ["Si", 0.833, 0.9992, 0.0546], ["Si", 0.6667, 0.1671, 0.0554], ["Si", 0.8325, 0.4992, 0.0544], ["Si", 0.9997, 0.8327, 0.0544], ["Si", 0.9998, 0.3334, 0.0554], ["C", 0.1667, 0.5, 0.0685], ["C", 0.3333, 0.8333, 0.0685], ["C", 0.1667, 1.0, 0.0685], ["C", 0.3333, 0.3333, 0.0685], ["C", 0.5, 0.6667, 0.0685], ["C", 0.5, 0.1667, 0.0685], ["C", 0.6667, 0.5, 0.0685], ["C", 0.8333, 0.8333, 0.0685], ["C", 0.6667, 1.0, 0.0685], ["C", 0.8333, 0.3333, 0.0685], ["C", 0.0, 0.6667, 0.0685], ["C", 0.0, 0.1667, 0.0685], ["Si", 0.1667, 0.5, 0.1097], ["Si", 0.3333, 0.8333, 0.1097], ["Si", 0.1667, 1.0, 0.1097], ["Si", 0.3333, 0.3333, 0.1097], ["Si", 0.5, 0.6667, 0.1097], ["Si", 0.5, 0.1667, 0.1097], ["Si", 0.6667, 0.5, 0.1097], ["Si", 0.8333, 0.8333, 0.1097], ["Si", 0.6667, 1.0, 0.1097], ["Si", 0.8333, 0.3333, 0.1097], ["Si", 0.0, 0.6667, 0.1097], ["Si", 0.0, 0.1667, 0.1097], ["C", 0.1667, 0.6667, 0.1235], ["C", 0.3333, 0.0, 0.1235], ["C", 0.1667, 0.1667, 0.1235], ["C", 0.3333, 0.5, 0.1235], ["C", 0.5, 0.8333, 0.1235], ["C", 0.5, 0.3333, 0.1235], ["C", 0.6667, 0.6667, 0.1235], ["C", 0.8333, 0.0, 0.1235], ["C", 0.6667, 0.1667, 0.1235], ["C", 0.8333, 0.5, 0.1235], ["C", 0.0, 0.8333, 0.1235], ["C", 0.0, 0.3333, 0.1235], ["Si", 0.1667, 0.6667, 0.1646], ["Si", 0.3333, 0.0, 0.1646], ["Si", 0.1667, 0.1667, 0.1646], ["Si", 0.3333, 0.5, 0.1646], ["Si", 0.5, 0.8333, 0.1646], ["Si", 0.5, 0.3333, 0.1646], ["Si", 0.6667, 0.6667, 0.1646], ["Si", 0.8333, 0.0, 0.1646], ["Si", 0.6667, 0.1667, 0.1646], ["Si", 0.8333, 0.5, 0.1646], ["Si", 0.0, 0.8333, 0.1646], ["Si", 0.0, 0.3333, 0.1646], ["C", 1.0, 0.5, 0.1782], ["C", 0.1667, 0.8333, 0.1782], ["C", 0.0, 0.0, 0.1782], ["C", 0.1667, 0.3333, 0.1782], ["C", 0.3333, 0.6667, 0.1782], ["C", 0.3333, 0.1667, 0.1782], ["C", 0.5, 0.5, 0.1782], ["C", 0.6667, 0.8333, 0.1782], ["C", 0.5, 1.0, 0.1782], ["C", 0.6667, 0.3333, 0.1782], ["C", 0.8333, 0.6667, 0.1782], ["C", 0.8333, 0.1667, 0.1782], ["Si", 1.0, 0.5, 0.2195], ["Si", 0.1667, 0.8333, 0.2195], ["Si", 0.0, 0.0, 0.2195], ["Si", 0.1667, 0.3333, 0.2195], ["Si", 0.3333, 0.6667, 0.2195], ["Si", 0.3333, 0.1667, 0.2195], ["Si", 0.5, 0.5, 0.2195], ["Si", 0.6667, 0.8333, 0.2195], ["Si", 0.5, 1.0, 0.2195], ["Si", 0.6667, 0.3333, 0.2195], ["Si", 0.8333, 0.6667, 0.2195], ["Si", 0.8333, 0.1667, 0.2195], ["C", 0.1667, 0.6667, 0.2332], ["C", 0.3333, 0.0, 0.2332], ["C", 0.1667, 0.1667, 0.2332], ["C", 0.3333, 0.5, 0.2332], ["C", 0.5, 0.8333, 0.2332], ["C", 0.5, 0.3333, 0.2332], ["C", 0.6667, 0.6667, 0.2332], ["C", 0.8333, 0.0, 0.2332], ["C", 0.6667, 0.1667, 0.2332], ["C", 0.8333, 0.5, 0.2332], ["C", 0.0, 0.8333, 0.2332], ["C", 0.0, 0.3333, 0.2332], ["H", 0.1667, 0.6667, 0.2565], ["H", 0.3333, 0.0, 0.2565], ["H", 0.1667, 0.1667, 0.2565], ["H", 0.3333, 0.5, 0.2565], ["H", 0.5, 0.8333, 0.2565], ["H", 0.5, 0.3333, 0.2565], ["H", 0.6667, 0.6667, 0.2565], ["H", 0.8333, 0.0, 0.2565], ["H", 0.6667, 0.1667, 0.2565], ["H", 0.8333, 0.5, 0.2565], ["H", 0.0, 0.8333, 0.2565], ["H", 0.0, 0.3333, 0.2565], ["O", 0.2938, 0.05, 0.9046], ["Ta", 0.156, 0.3649, 0.8412], ["O", 0.9961, 0.5189, 0.6326], ["O", 0.6256, 0.2555, 0.9057], ["O", 0.1662, 0.2028, 0.7624], ["O", 0.318, 0.5226, 0.8583], ["O", 0.6695, 0.3023, 0.9629], ["O", 0.6574, 0.4834, 0.6779], ["O", 0.1165, 0.3401, 0.7174], ["O", 0.0261, 0.9089, 0.7807], ["O", 0.7779, 0.0967, 0.8606], ["Ta", 0.338, 0.1779, 0.8207], ["O", 0.2976, 0.3226, 0.8197], ["O", 0.4779, 0.9915, 0.8533], ["O", 0.349, 0.1775, 0.6334], ["Ta", 0.8619, 0.9951, 0.7101], ["O", 0.155, 0.8158, 0.6321], ["O", 0.7277, 0.9269, 0.8018], ["O", 0.6504, 0.816, 0.6335], ["Ta", 0.6965, 0.0079, 0.7667], ["O", 0.8304, 0.1789, 0.9666], ["O", 0.1585, 0.3269, 0.6351], ["O", 0.8191, 0.3382, 0.676], ["Ta", 0.0524, 0.4582, 0.9287], ["O", 0.5264, 0.1778, 0.6793], ["O", 0.708, 0.0351, 0.69], ["Nd", 0.5729, 0.6734, 0.6724], ["Ta", 0.157, 0.3288, 0.678], ["O", 0.5749, 0.5571, 0.8433], ["O", 0.1626, 0.3439, 0.9657], ["Ta", 0.4821, 0.3132, 0.661], ["O", 0.4562, 0.7159, 0.9061], ["Ta", 0.915, 0.5093, 0.8414], ["Ta", 0.7595, 0.3243, 0.771], ["O", 0.9425, 0.3843, 0.7579], ["Ta", 0.6961, 0.1671, 0.9366], ["O", 0.1733, 0.8645, 0.9628], ["O", 0.1698, 0.5144, 0.6766], ["O", 0.4593, 0.4727, 0.9632], ["Ta", 0.4708, 0.6711, 0.744], ["O", 0.3539, 0.7048, 0.9634], ["Ta", 0.5026, 0.5988, 0.881], ["O", 0.0364, 0.5958, 0.9095], ["Ta", 0.1083, 0.3395, 0.76], ["O", 0.8872, 0.1146, 0.7471], ["O", 0.4414, 0.739, 0.708], ["Ta", 0.1446, 0.9917, 0.9371], ["O", 0.4491, 0.4347, 0.9045], ["O", 0.721, 0.9983, 0.924], ["O", 0.5308, 0.0219, 0.6336], ["Nd", 0.4231, 0.9636, 0.7197], ["O", 0.5758, 0.6603, 0.7819], ["O", 0.0163, 0.99, 0.633], ["O", 0.147, 0.1679, 0.9203], ["O", 0.0771, 0.1991, 0.8618], ["Ta", 0.6385, 0.9976, 0.8353], ["Nd", 0.7913, 0.6928, 0.7512], ["O", 0.8153, 0.6799, 0.802], ["O", 0.7191, 0.4518, 0.7536], ["Ta", 0.1897, 0.0316, 0.7506], ["O", 0.7074, 0.8615, 0.7395], ["O", 0.6971, 0.7159, 0.8931], ["O", 0.5353, 0.0062, 0.9653], ["O", 0.9912, 0.658, 0.6801], ["O", 0.8239, 0.1707, 0.6326], ["O", 0.9984, 0.9383, 0.7265], ["Ta", 0.5182, 0.8384, 0.9384], ["O", 0.6613, 0.3321, 0.6325], ["O", 0.3253, 0.6815, 0.6328], ["O", 0.2866, 0.5215, 0.7573], ["Ta", 0.2999, 0.3485, 0.9366], ["O", 0.501, 0.4787, 0.6337], ["O", 0.1735, 0.0118, 0.8342], ["O", 0.2358, 0.8855, 0.7512], ["O", 0.6794, 0.1272, 0.7999], ["Nd", 0.9018, 0.0164, 0.8923], ["O", 0.8083, 0.8269, 0.6881], ["O", 0.5769, 0.7979, 0.8454], ["O", 0.6419, 0.8114, 0.9646], ["Nd", 0.8241, 0.6201, 0.9165], ["O", 0.3462, 0.3515, 0.6815], ["Ta", 0.6664, 0.7146, 0.8191], ["O", 0.273, 0.0839, 0.7133], ["O", 0.2685, 0.8386, 0.6823], ["O", 0.5678, 0.5908, 0.7252], ["O", 0.0823, 0.3506, 0.8016], ["O", 0.0213, 0.4283, 0.855], ["Ta", 0.8336, 0.5116, 0.6601], ["O", 0.4671, 0.2231, 0.8518], ["O", 0.0133, 0.1243, 0.683], ["O", 0.8633, 0.8592, 0.8421], ["Ta", 0.467, 0.1067, 0.8863], ["O", 0.2202, 0.4533, 0.9165], ["O", 0.9956, 0.8699, 0.9117], ["Ta", 0.6847, 0.1471, 0.6609], ["O", 0.3128, 0.1769, 0.9619], ["O", 0.6485, 0.1463, 0.7472], ["Nd", 0.0845, 0.9265, 0.673], ["O", 0.3578, 0.1335, 0.7821], ["O", 0.8261, 0.655, 0.9639], ["Ta", 0.182, 0.6796, 0.6586], ["O", 0.0503, 0.7043, 0.8303], ["O", 0.7976, 0.4035, 0.8099], ["O", 0.885, 0.2901, 0.9164], ["O", 0.4983, 0.9876, 0.9141], ["O", 0.4976, 0.8623, 0.7608], ["O", 0.0108, 0.998, 0.9647], ["Ta", 0.0021, 0.8465, 0.8193], ["O", 0.8252, 0.6438, 0.632], ["O", 0.0084, 0.4999, 0.9656], ["O", 0.8029, 0.5149, 0.8691]]}, "definitions": "The barrier for holes is the channel's valence edge less the insulator's, and that for electrons is the insulator's conduction edge less the channel's. By our own rule, the glass's valence edge passes over one filled level for every 20 anions, which in oxides usually puts it 0.2 to 0.7 eV under the highest, and with nitrogen can put it further. Its conduction edge passes over up to as many empty levels that are spread over fewer than ten atoms.", "run_times": ["r²SCAN and HSE06 on the channel's crystal in our DFT code (8 atoms): 8 s on 16 vCPUs (Intel Xeon).", "melt, quench and vibrations of the glass with PET-MAD, 6 runs (99 atoms): 1,035 to 1,217 s each on 4 vCPUs (Intel Xeon).", "r²SCAN relaxation of the glass in our DFT code, 6 runs (99 atoms): 221 to 870 s each on 16 vCPUs (AMD EPYC, Intel Xeon).", "levels of the glass in our DFT code, once with HSE06 and twice with dielectric-dependent PBE0, 6 runs (99 atoms): 238 to 509 s each on 16 vCPUs (AMD EPYC, Intel Xeon).", "melt and quench of the insulator on the channel with PET-MAD, 10 runs (279 atoms): 1,312 to 2,189 s each on 16 vCPUs (AMD EPYC).", "r²SCAN relaxation of the stack in our DFT code, 10 runs (375 atoms): 216 to 638 s each on 16 vCPUs (AMD EPYC, Intel Xeon)."]}